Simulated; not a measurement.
{"material": "amorphous Ge₂₉In₁₄Se₄₀Te₁₇", "nominal_atomic_percent": {"Ge": 29.0, "In": 14.0, "Se": 40.0, "Te": 17.0}, "how_its_cells_were_made": "A learned potential (a NEP) cooled 6 melts of about 100 atoms (starting temperature 1200 K) at 0.7 K/ps, under 0.3 GPa, and another, PET-MAD, annealed them. VASP, in r²SCAN+rVV10 without spin, then relaxed each glass's atoms and volume at 0 K. The melts were cooled under a load, which was chosen to bring six trial glasses near their measured densities. So fast a quench leaves more disorder than a real glass has, and the composition may really crystallise or unmix.", "cell": "Number 5 of 6. One cell's values scatter about the glass's.", "atoms_in_the_cell": {"Ge": 29, "In": 14, "Se": 40, "Te": 17}, "structure": {"method": "A learned potential's quench, last relaxed in r²SCAN+rVV10 by our DFT code.", "cubic_cell_side_angstrom": 14.428, "positions_angstrom": {"Ge": [[1.5, 3.72, 4.78], [6.86, 2.58, 0.23], [9.97, 9.2, 2.96], [6.78, 13.68, 12.23], [5.45, 1.35, 11.51], [11.46, 13.66, 6.11], [0.82, 1.56, 1.77], [11.63, 1.49, 1.24], [9.55, 1.2, 10.07], [4.97, 7.89, 2.1], [8.69, 7.54, 9.75], [14.37, 9.83, 12.98], [14.18, 4.63, 11.05], [12.96, 4.11, 1.18], [12.71, 4.57, 13.04], [0.8, 6.86, 10.72], [3.82, 1.09, 14.2], [10.16, 13.11, 2.04], [5.42, 12.64, 6.21], [11.66, 6.21, 3.45], [12.83, 10.87, 9.93], [9.0, 14.3, 8.06], [13.87, 12.51, 1.87], [3.13, 7.68, 6.19], [6.91, 8.4, 12.51], [10.9, 12.15, 4.19], [11.98, 1.65, 10.29], [3.69, 4.15, 1.81], [0.64, 8.64, 8.82]], "In": [[2.94, 4.93, 8.51], [7.01, 3.78, 8.39], [11.71, 8.07, 11.99], [0.58, 12.88, 6.33], [1.24, 7.98, 2.1], [0.21, 1.15, 12.44], [9.04, 6.9, 6.16], [4.36, 8.2, 10.14], [8.78, 4.94, 2.21], [3.45, 10.71, 3.95], [10.19, 5.26, 9.77], [6.97, 11.31, 3.26], [4.2, 1.33, 7.42], [5.66, 4.9, 5.26]], "Se": [[6.21, 3.48, 2.31], [3.14, 9.37, 8.18], [3.14, 7.01, 0.66], [1.06, 14.24, 0.13], [10.57, 6.93, 1.47], [10.75, 4.07, 3.81], [9.62, 0.79, 5.97], [3.11, 6.01, 10.98], [5.49, 10.33, 5.65], [3.43, 0.12, 11.99], [12.06, 2.21, 12.69], [0.84, 3.51, 0.43], [12.24, 8.31, 9.48], [7.42, 6.49, 4.11], [6.39, 0.18, 0.18], [5.35, 5.84, 7.7], [13.41, 0.5, 6.45], [0.85, 10.66, 10.98], [11.82, 13.48, 0.38], [2.08, 2.81, 7.11], [6.56, 6.68, 10.82], [0.0, 7.41, 13.0], [4.85, 10.43, 1.77], [9.01, 10.97, 5.04], [13.36, 1.29, 3.11], [9.33, 4.59, 7.28], [8.16, 8.71, 7.79], [1.61, 8.96, 4.55], [3.38, 5.35, 4.1], [11.34, 7.73, 5.22], [4.77, 2.69, 9.62], [9.51, 0.91, 2.42], [13.98, 5.96, 2.82], [8.99, 9.21, 11.5], [8.42, 3.28, 10.63], [12.08, 10.29, 13.24], [8.93, 3.58, 14.34], [1.47, 3.04, 11.19], [10.66, 5.73, 12.45], [5.16, 3.25, 13.09]], "Te": [[1.72, 12.84, 3.78], [2.91, 1.81, 3.29], [3.17, 13.16, 7.66], [9.4, 14.1, 12.11], [13.56, 14.03, 10.34], [6.47, 2.27, 5.99], [1.18, 10.56, 0.72], [10.66, 12.34, 8.21], [12.52, 10.37, 3.21], [7.12, 7.51, 0.46], [0.91, 6.34, 7.12], [6.59, 13.38, 8.49], [8.72, 11.19, 1.0], [12.65, 3.91, 9.0], [13.58, 10.68, 7.21], [4.98, 10.06, 12.11], [5.93, 13.83, 3.96]]}}, "density": {"method": "The volume that VASP's r²SCAN+rVV10 gave after the learned potential's quench.", "known_error": "It was about 4% under the measured density in 32 chalcogenide glasses and films.", "g_per_cm3": 5.0}, "thermal_conductivity": {"method": "Calculated by the harmonic theory of Allen and Feldman, in r²SCAN+rVV10 without spin, by our plane-wave PAW DFT code. That relaxed the cell's atoms again at its volume, to 0.003 eV/Å, and found its force constants by perturbation theory, at 300 eV and Γ. They were interpolated to 4×4×4 wavevectors, with the long-ranged forces of the Born charges. A mode's diffusivity sums its couplings to the others by the heat flux, and we gave that sum's delta function a Gaussian's standard deviation of 0.39 meV, which is four spacings of the lower half of the modes. The modes have Bose–Einstein statistics, and the structure is frozen at every temperature. Anharmonicity, the long free paths of sound waves, any electrons' heat and a film's interfaces are left out.", "known_error": "It usually reads low, and it failed its check on changes. For about 35 chalcogenide glasses and films at room temperature, it gave a median of about 0.75 of the measured value, and 0.6 to 1.15 for eight in ten. Most bulk selenides read about 0.7, as did Ge₂Sb₂Te₅, the best-measured film, while one laboratory's films and two Te-rich glasses mostly read high. It followed the changes among bulk Ge–Ga–Se glasses, but among like tellurides it did worse than assuming none. Other temperatures are unchecked, and many such glasses soften or crystallise below 600 K.", "at_300_k_w_per_m_k": 0.163, "along_x_y_and_z_at_300_k_w_per_m_k": [0.183, 0.144, 0.164], "by_temperature_w_per_m_k": {"100 K": 0.147, "150 K": 0.156, "200 K": 0.16, "250 K": 0.162, "300 K": 0.163, "400 K": 0.164, "500 K": 0.165, "600 K": 0.165}}, "dielectric_response": {"method": "Perturbation theory in r²SCAN+rVV10 by our DFT code, on one shifted k-point, with the ions' part from the harmonic modes at Γ. One soft mode can dominate that part in a cell.", "known_error": "These weren't checked against measurements, and defect levels in a quenched cell's gap can inflate them. In 99 chalcogenide cells the electronic constant was a median 6% above that of a method in VASP, and the static one 9%. In this cell, the program warned that the k-points may be too few for this response.", "electronic_dielectric_constant": 10.5, "static_dielectric_constant": 20.1, "mean_born_charges_e": {"Ge": 2.17, "In": 3.01, "Se": -1.99, "Te": -1.49}}, "run_times": ["r²SCAN+rVV10 relaxation, perturbation theory with a field and Allen–Feldman sums in our DFT code (100 atoms): 1,029 s on 16 vCPUs (AMD EPYC)."]}